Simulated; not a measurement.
{"formula": "Na3FeSe3", "space_group": "P2_1/c", "property": "orbital make-up of the electronic states", "method": {"name": "r²SCAN, with Löwdin's projections of the states", "program": "our DFT code", "known_error": "In our tests on 61 crystals, our DFT code and VASP agreed within 0.05 eV on a centre and 1 point on a share nine times in ten, but another choice of orbitals often changes a share by 10 to 60% of itself, and typically moves a centre by 0.1 eV, or by 0.3 for an early metal's d and 0.7 for a metal's p."}, "notes": ["Our DFT code projects the states on free atoms' orbitals, made orthogonal by Löwdin's method, and our own script averages over energy, so counts and shares are approximate.", "A shell's centre is the mean energy of the middle 80% of its filled states, over all its element's atoms, and its marks are the means around their 10% and 90% points. Its count includes its share of the bonds, so a formally empty shell has one too.", "Energies are from the valence-band top, and states are counted down to −12 eV, or −17 for Se 4p. A shell may have gaps between its marks, so its centre is a mean and needn't be a level. Weight in a distant band can pull a mark far out, and the centre too.", "The shares of the highest filled and the lowest empty state are means over any states that are degenerate with them. Those within 0.3 eV can differ, since a flatter band nearby can outweigh that state.", "The rest of the states lies in shells that aren't named, such as most elements' outer s, or in no orbital, as between the atoms. Most metals' empty p shells aren't projected on, so their neighbours' counts and shares take in part of that weight.", "These states are calculated without spin–orbit coupling, which would split Se 4p.", "The remaining notes are on the crystal's structure and ground state.", "r²SCAN can choose the wrong magnetic order, or give one to a crystal that really has none."], "caution": "The crystal's structure or ground state is in some doubt; see the notes after the results.", "values": {"filled_shells": {"Fe 3d": {"electrons_per_atom": 6.3, "centre_eV": -3.65, "lower_mark_eV": -4.6, "upper_mark_eV": -1.1}, "Se 4p": {"electrons_per_atom": 5.1, "centre_eV": -1.71, "lower_mark_eV": -3.6, "upper_mark_eV": -0.4}}, "shares_within_0.3_eV_of_the_valence_band_top_percent": {"Se 4p": 86, "Fe 3d": 12, "the rest": 3}, "shares_within_0.3_eV_of_the_conduction_band_bottom_percent": {"Fe 3d": 73, "Se 4p": 21, "the rest": 6}, "shares_of_the_highest_filled_state_percent": {"Se 4p": 83, "Fe 3d": 15, "the rest": 2}, "shares_of_the_lowest_empty_state_percent": {"Fe 3d": 77, "Se 4p": 16, "the rest": 6}}, "structure": {"cell": {"a": 7.423, "b": 7.15, "c": 14.949, "beta": 119.47}, "sites": [["Na", "4e", 0.005, 0.0116, 0.2777], ["Na", "4e", 0.3803, 0.0114, 0.5952], ["Na", "4e", 0.4457, 0.5106, 0.6114], ["Fe", "4e", 0.0002, 0.6312, 0.4224], ["Se", "4e", 0.0099, 0.206, 0.9254], ["Se", "4e", 0.3009, 0.2299, 0.228], ["Se", "4e", 0.301, 0.7494, 0.4256]], "relaxed_in": "r²SCAN", "starting_structure": "a measured one from the Crystallography Open Database"}, "ground_state": {"method": "r²SCAN", "program": "our DFT code", "energy_above_hull_meV_per_atom": 0, "magnetic_order": "antiferromagnetic"}, "notes_on_the_results": {"notes": ["The remaining notes are on the crystal's structure and ground state.", "Without a U, the gap in r²SCAN of a compound with moments on an open d shell can be several times too narrow."]}, "run_times": {"this_property": ["Our DFT code, r²SCAN single point with density of states (28 atoms, 48 k-points, 320-point k-mesh for the density of states, spin-polarised): 16 min on 16 vCPUs (Intel Xeon)."]}}